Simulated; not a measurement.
{"formula": "C10H14B2Cl4N2O4Pt", "space_group": "P-1", "property": "Bader charges", "method": {"name": "r²SCAN+rVV10, with Bader's analysis of the density", "program": "our DFT code", "known_error": "In our tests on over 100 crystals, our DFT code's and VASP's mean charges of an element differed by 0.01 e in the median, and by about 0.3 e at most, in perchlorates, where our DFT code's match a calculation with all the electrons."}, "notes": ["Sites are numbered by element in the order of the structure's list, and are given only where an element's atoms differ by 0.05 e or more.", "A Bader charge is not an oxidation state: in a salt it's usually smaller, and in an alloy it also counts how the atoms share the space.", "Our own script averages the atoms' charges, and gives any maximum of the density on a bond between two like atoms of a non-metal or metalloid to those atoms.", "The values leave out spin–orbit coupling.", "The remaining notes are on the crystal's structure and ground state.", "In a crystal of molecules, the gap in r²SCAN+rVV10 was typically 35 to 45% narrower than by G₀W₀ in our tests.", "With spin–orbit coupling a gap in r²SCAN+rVV10 is usually too narrow, so it needn't be nearer the real one than the gap without."], "values": {"mean_charges_e": {"N": -1.36, "H": 0.33, "Pt": 0.55, "B": 2.32, "C": 0.08, "O": -1.43, "Cl": -0.53}, "charges_of_unlike_sites_e": {"H1": 0.61, "H2": 0.15, "H3": 0.61, "H4": 0.12, "H5": 0.17, "H6": 0.51, "H7": 0.13, "C1": 0.46, "C2": -0.52, "C3": 0.02, "C4": 0.46, "C5": -0.03}, "mean_basin_volumes_Å3": {"N": 13.4, "H": 4.1, "Pt": 21.4, "B": 2.0, "C": 10.8, "O": 18.5, "Cl": 29.3}}, "structure": {"cell": {"a": 6.846, "b": 7.847, "c": 8.264, "alpha": 70.7, "beta": 78.78, "gamma": 81.93}, "sites": [["N", "2i", 0.4266, 0.8, 0.3702], ["H", "2i", 0.0755, 0.6223, 0.1657], ["H", "2i", 0.1626, 0.6765, 0.4458], ["H", "2i", 0.1581, 0.3079, 0.039], ["H", "2i", 0.2086, 0.2295, 0.4064], ["H", "2i", 0.3067, 0.0798, 0.7027], ["H", "2i", 0.3912, 0.8579, 0.247], ["H", "2i", 0.4445, 0.4298, 0.1773], ["Pt", "1a", 0, 0, 0], ["B", "2i", 0.1854, 0.4784, 0.7963], ["C", "2i", 0.297, 0.6913, 0.4891], ["C", "2i", 0.3376, 0.6054, 0.656], ["C", "2i", 0.3493, 0.2527, 0.4333], ["C", "2i", 0.3995, 0.1696, 0.5966], ["C", "2i", 0.4815, 0.3646, 0.3067], ["O", "2i", 0.0158, 0.4567, 0.7448], ["O", "2i", 0.2404, 0.3999, 0.9552], ["Cl", "2i", 0.0302, 0.0698, 0.244], ["Cl", "2i", 0.3045, 0.8307, 0.0112]], "relaxed_in": "r²SCAN+rVV10", "starting_structure": "a measured one from the Crystallography Open Database"}, "ground_state": {"method": "r²SCAN+rVV10", "program": "our DFT code", "energy_above_hull_meV_per_atom": 191, "magnetic_order": "none"}, "notes_on_the_results": {"notes": ["The remaining notes are on the crystal's structure and ground state.", "Its volume ends 5% smaller than in the measured structure from which it began. The calculation leaves out thermal and zero-point expansion."]}, "run_times": {"this_property": ["Our DFT code, r²SCAN+rVV10 single point with Bader charges (37 atoms, 100 k-points): 23 s on 16 vCPUs (AMD EPYC)."]}}